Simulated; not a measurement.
{"material": "amorphous Ge₀.₉Ta₀.₁O₁.₇₆N₀.₂ on GaN", "family": "amorphous insulators on GaN and silicon carbide", "design": {"channel": "GaN", "host": "Ge", "guest": "Ta", "share": 0.1, "nitrogen": 0.1}, "what": "one cell of amorphous Ge₀.₉Ta₀.₁O₁.₇₆N₀.₂", "formula": "Ta4Ge35N8O68", "method": "Quenched from the melt with the learned potential PET-MAD, which also gave the vibrations, and relaxed with its cell in r²SCAN (our DFT code). The gap with vibrations is from one snapshot, so its difference from the gap at rest is noisy. A gap is at Γ. It passes over one filled level for every 20 anions, and up to as many empty ones that are spread over fewer than ten atoms. The optical permittivity is from r²SCAN in VASP.", "check_against_measurements": {"summary": "Barriers for holes were compared with 18 photoemission values from three groups, mostly of simple oxides on GaN. A change of insulator within one group's values was 0.63 eV off, against 1.03 eV for predicting no change, but among the metal oxides alone it was hardly better than predicting no change. Barriers for electrons failed the same check (1.6 eV off, no better than no change), and oxynitrides, the interface's own dipole and the other properties are unchecked.", "properties": {"barrier for holes": {"bar": "missed, with an error in a change of 0.63 eV, where 0.5 was allowed and predicting no change gives 1.03", "least_change_taken_as_resolved": "0.65 eV"}}, "failed": {"barrier for electrons": "an error in a change of 1.63 eV, against a bar of 0.50 and 1.60 for predicting no change"}}, "caveats": ["By our own rule, a cell is partly crystallised if its cations' strongest Bragg peak is over half a perfect crystal's. Glassy ones have 0.15 to 0.4 of it, and some lie between.", "The hybrid's gaps of these glasses can miss those of real films by about 2 eV either way. Silica's is 9.9 eV against a measured 8.9 (Afanas'ev and Stesmans, 2000), and MgO's barriers on GaN are 2.3 eV for holes and 0.1 for electrons, against a measured 1.2 and 2.8 (Supardan and colleagues, 2019)."], "caution": "Some of these results are doubtful; see the notes after them.", "quench_ps": 14.4, "partly_crystallised": false, "density_g_cm3": 3.763, "optical_permittivity_zz": 2.621, "gap_ev": {"r2scan": 3.564, "hse06": 4.536, "dielectric_dependent_pbe0": 6.514, "dielectric_dependent_pbe0_with_vibrations": 6.332}, "cations": {"Ge": {"anions_around": 4.057, "median_bond_angstrom": 1.76}, "Ta": {"anions_around": 5.0, "median_bond_angstrom": 1.913}}, "largest_force_left_ev_angstrom": 0.032, "structure_from_learned_potential": {"lattice_angstrom": [[12.539, 0.0, 0.0], [0.0, 12.539, 0.0], [0.0, 0.0, 12.539]], "sites_fractional": [["Ge", 0.114, 0.6123, 0.7291], ["O", 0.4359, 0.6324, 0.966], ["O", 0.8515, 0.4396, 0.0806], ["O", 0.3852, 0.6283, 0.7425], ["O", 0.1329, 0.1709, 0.8158], ["O", 0.2011, 0.6177, 0.8396], ["Ge", 0.8807, 0.7422, 0.7161], ["Ge", 0.7017, 0.0714, 0.9808], ["O", 0.0567, 0.0809, 0.1946], ["Ta", 0.6306, 0.04, 0.251], ["O", 0.4812, 0.7414, 0.5913], ["O", 0.3925, 0.146, 0.4385], ["Ge", 0.17, 0.9995, 0.4951], ["Ta", 0.3245, 0.6997, 0.8848], ["O", 0.276, 0.0699, 0.1514], ["O", 0.9614, 0.283, 0.1961], ["O", 0.8085, 0.4734, 0.7504], ["Ta", 0.1153, 0.8545, 0.0151], ["O", 0.621, 0.7677, 0.9605], ["O", 0.5246, 0.7103, 0.3804], ["Ge", 0.8882, 0.3883, 0.4132], ["Ge", 0.0546, 0.0539, 0.8199], ["O", 0.1414, 0.2301, 0.3412], ["O", 0.8186, 0.4553, 0.5136], ["Ge", 0.7022, 0.1519, 0.6399], ["Ge", 0.9493, 0.4209, 0.1782], ["O", 0.7981, 0.1715, 0.9672], ["N", 0.0301, 0.7299, 0.7117], ["O", 0.6482, 0.8708, 0.4984], ["O", 0.5775, 0.1256, 0.9454], ["O", 0.6096, 0.3305, 0.063], ["O", 0.0983, 0.9675, 0.7211], ["O", 0.0305, 0.1884, 0.001], ["O", 0.5854, 0.1139, 0.3817], ["Ge", 0.5949, 0.3893, 0.19], ["Ge", 0.4001, 0.3961, 0.5266], ["O", 0.5934, 0.28, 0.2737], ["O", 0.2808, 0.3316, 0.4862], ["O", 0.2001, 0.5914, 0.6209], ["Ge", 0.6167, 0.9256, 0.6242], ["Ge", 0.2556, 0.3056, 0.354], ["O", 0.8087, 0.654, 0.6377], ["Ge", 0.1725, 0.0096, 0.2243], ["O", 0.1537, 0.3781, 0.9287], ["N", 0.2396, 0.7966, 0.9659], ["O", 0.7143, 0.0169, 0.662], ["Ge", 0.7501, 0.5362, 0.0861], ["Ge", 0.5085, 0.6371, 0.4987], ["O", 0.9513, 0.1219, 0.3985], ["O", 0.815, 0.66, 0.0734], ["Ge", 0.3827, 0.1579, 0.159], ["Ge", 0.8505, 0.2108, 0.8425], ["Ge", 0.1708, 0.4031, 0.0647], ["Ge", 0.5065, 0.7341, 0.7298], ["O", 0.6325, 0.5849, 0.5323], ["Ge", 0.3562, 0.411, 0.2005], ["N", 0.8211, 0.7544, 0.8492], ["O", 0.6946, 0.0371, 0.1141], ["Ge", 0.0581, 0.2045, 0.1358], ["Ge", 0.6949, 0.8336, 0.8589], ["Ge", 0.5312, 0.2528, 0.9773], ["O", 0.895, 0.8688, 0.6533], ["Ge", 0.3318, 0.5508, 0.6413], ["O", 0.5847, 0.6295, 0.7918], ["O", 0.6243, 0.4277, 0.6726], ["O", 0.9416, 0.5627, 0.9114], ["O", 0.2991, 0.4532, 0.0799], ["O", 0.4057, 0.2333, 0.0413], ["O", 0.7694, 0.0689, 0.3079], ["N", 0.3722, 0.2666, 0.2637], ["N", 0.742, 0.2354, 0.7534], ["O", 0.9274, 0.4727, 0.3072], ["O", 0.1983, 0.9933, 0.3575], ["O", 0.4948, 0.0843, 0.1902], ["O", 0.6508, 0.5366, 0.9869], ["O", 0.0751, 0.9747, 0.9356], ["Ge", 0.9306, 0.4625, 0.8125], ["O", 0.0666, 0.4758, 0.1222], ["O", 0.5058, 0.338, 0.4585], ["Ta", 0.7372, 0.5199, 0.6202], ["O", 0.3629, 0.4122, 0.6628], ["O", 0.7318, 0.96, 0.9046], ["O", 0.7798, 0.1795, 0.5288], ["O", 0.9235, 0.0967, 0.7995], ["O", 0.4374, 0.9204, 0.4045], ["O", 0.6882, 0.4928, 0.2043], ["O", 0.5012, 0.0035, 0.6059], ["O", 0.4796, 0.4694, 0.2041], ["O", 0.8071, 0.2938, 0.3519], ["O", 0.2554, 0.4352, 0.2948], ["O", 0.5738, 0.2139, 0.645], ["O", 0.4128, 0.8018, 0.8166], ["O", 0.0017, 0.7572, 0.0034], ["Ge", 0.6136, 0.309, 0.744], ["Ge", 0.0725, 0.2703, 0.8941], ["O", 0.1459, 0.8888, 0.1594], ["N", 0.6186, 0.8332, 0.7344], ["O", 0.6139, 0.8956, 0.2805], ["N", 0.9459, 0.3226, 0.8494], ["Ge", 0.8171, 0.1609, 0.3968], ["O", 0.5294, 0.3231, 0.8557], ["Ge", 0.0502, 0.2048, 0.4465], ["Ge", 0.8904, 0.6846, 0.9568], ["Ge", 0.5542, 0.8452, 0.3982], ["Ge", 0.4128, 0.0205, 0.4997], ["N", 0.3993, 0.544, 0.5091], ["O", 0.1181, 0.1241, 0.5366], ["O", 0.997, 0.3293, 0.4819], ["O", 0.1785, 0.2789, 0.1323], ["Ge", 0.5734, 0.6383, 0.9313], ["O", 0.0898, 0.8877, 0.5225], ["O", 0.0368, 0.496, 0.7283], ["Ge", 0.4981, 0.2251, 0.3726], ["Ge", 0.0364, 0.8648, 0.6492], ["O", 0.2909, 0.9872, 0.5594]]}, "structure_after_r2scan": {"lattice_angstrom": [[12.657, 0.179, 0.095], [0.179, 12.388, 0.194], [0.095, 0.194, 12.574]], "sites_fractional": [["Ge", 0.1146, 0.6078, 0.7346], ["O", 0.4369, 0.6258, 0.972], ["O", 0.8534, 0.4356, 0.081], ["O", 0.3867, 0.6147, 0.7511], ["O", 0.1325, 0.1659, 0.8174], ["O", 0.199, 0.6094, 0.845], ["Ge", 0.8802, 0.7443, 0.7186], ["Ge", 0.7017, 0.07, 0.9808], ["O", 0.0645, 0.0785, 0.2015], ["Ta", 0.6325, 0.0455, 0.2525], ["O", 0.4774, 0.7419, 0.598], ["O", 0.3851, 0.1488, 0.4409], ["Ge", 0.1714, 0.9946, 0.4936], ["Ta", 0.3235, 0.687, 0.8867], ["O", 0.282, 0.0652, 0.1516], ["O", 0.9706, 0.2851, 0.2027], ["O", 0.8106, 0.4752, 0.7504], ["Ta", 0.1132, 0.847, 0.0184], ["O", 0.6168, 0.7653, 0.9627], ["O", 0.5252, 0.7142, 0.3851], ["Ge", 0.8914, 0.4004, 0.409], ["Ge", 0.0561, 0.0494, 0.818], ["O", 0.1447, 0.2314, 0.3381], ["O", 0.8272, 0.469, 0.5115], ["Ge", 0.7005, 0.1578, 0.6378], ["Ge", 0.9536, 0.4237, 0.1753], ["O", 0.7977, 0.168, 0.9643], ["N", 0.028, 0.727, 0.7153], ["O", 0.6455, 0.8694, 0.5048], ["O", 0.5779, 0.1259, 0.9444], ["O", 0.6142, 0.3214, 0.0638], ["O", 0.0994, 0.963, 0.7195], ["O", 0.0314, 0.1878, 0.0071], ["O", 0.576, 0.1063, 0.3856], ["Ge", 0.5949, 0.3836, 0.187], ["Ge", 0.3955, 0.3956, 0.5245], ["O", 0.5925, 0.2732, 0.2746], ["O", 0.2762, 0.3425, 0.4797], ["O", 0.2034, 0.593, 0.6267], ["Ge", 0.6136, 0.9307, 0.6261], ["Ge", 0.2547, 0.3097, 0.35], ["O", 0.8066, 0.6628, 0.6397], ["Ge", 0.1798, 0.0012, 0.2242], ["O", 0.1517, 0.3735, 0.9219], ["N", 0.2348, 0.785, 0.9648], ["O", 0.7124, 0.0197, 0.6553], ["Ge", 0.75, 0.5326, 0.0871], ["Ge", 0.5083, 0.6397, 0.5049], ["O", 0.947, 0.1291, 0.3961], ["O", 0.8125, 0.6573, 0.0747], ["Ge", 0.3828, 0.1569, 0.1594], ["Ge", 0.8505, 0.2093, 0.8395], ["Ge", 0.1715, 0.4015, 0.0554], ["Ge", 0.5061, 0.7372, 0.7343], ["O", 0.6359, 0.5934, 0.5341], ["Ge", 0.3551, 0.4101, 0.1889], ["N", 0.8187, 0.7542, 0.8508], ["O", 0.6963, 0.0362, 0.115], ["Ge", 0.0643, 0.2036, 0.1391], ["Ge", 0.6911, 0.833, 0.8611], ["Ge", 0.5323, 0.2546, 0.9778], ["O", 0.8961, 0.8731, 0.6543], ["Ge", 0.3331, 0.546, 0.6486], ["O", 0.5847, 0.63, 0.7959], ["O", 0.6292, 0.4353, 0.6727], ["O", 0.942, 0.5621, 0.9091], ["O", 0.297, 0.4533, 0.0677], ["O", 0.4074, 0.2386, 0.0429], ["O", 0.7656, 0.0886, 0.3043], ["N", 0.3715, 0.2656, 0.2617], ["N", 0.7432, 0.236, 0.7503], ["O", 0.9322, 0.4833, 0.2998], ["O", 0.2047, 0.9839, 0.3576], ["O", 0.4973, 0.0837, 0.1888], ["O", 0.6547, 0.5323, 0.9871], ["O", 0.0761, 0.9698, 0.9361], ["Ge", 0.9306, 0.4617, 0.8129], ["O", 0.0674, 0.4767, 0.1123], ["O", 0.4994, 0.3369, 0.4533], ["Ta", 0.742, 0.5271, 0.6199], ["O", 0.3584, 0.4026, 0.6615], ["O", 0.7293, 0.9581, 0.9051], ["O", 0.7711, 0.1918, 0.523], ["O", 0.9257, 0.0942, 0.7977], ["O", 0.4377, 0.922, 0.4083], ["O", 0.685, 0.4869, 0.2038], ["O", 0.4963, 0.0082, 0.6085], ["O", 0.4777, 0.4653, 0.1905], ["O", 0.8073, 0.3119, 0.3493], ["O", 0.2536, 0.4386, 0.2819], ["O", 0.5729, 0.222, 0.6502], ["O", 0.4039, 0.7955, 0.8166], ["O", 0.9983, 0.7535, 0.0064], ["Ge", 0.6156, 0.3151, 0.7458], ["Ge", 0.0709, 0.2659, 0.8946], ["O", 0.1522, 0.8834, 0.1586], ["N", 0.6121, 0.8386, 0.74], ["O", 0.6235, 0.899, 0.2878], ["N", 0.9444, 0.3192, 0.8494], ["Ge", 0.8149, 0.1756, 0.3929], ["O", 0.5329, 0.3321, 0.8584], ["Ge", 0.0486, 0.206, 0.4394], ["Ge", 0.8901, 0.6837, 0.9588], ["Ge", 0.5569, 0.8487, 0.4024], ["Ge", 0.4092, 0.021, 0.5023], ["N", 0.4033, 0.5456, 0.5175], ["O", 0.1139, 0.12, 0.5303], ["O", 0.9982, 0.3333, 0.4752], ["O", 0.1835, 0.2757, 0.1268], ["Ge", 0.5721, 0.6355, 0.9352], ["O", 0.0918, 0.8836, 0.5234], ["O", 0.0393, 0.4917, 0.7305], ["Ge", 0.4919, 0.2229, 0.372], ["Ge", 0.0362, 0.8632, 0.65], ["O", 0.2888, 0.9833, 0.5614]]}, "notes_on_the_results": {"known_limit": "Against 12 measured cases on GaN and SiC, ten of this method's conduction edges were within about 0.8 eV, as often high as low. MgO's was about 3 eV too low, and that of an oxide of Al and Ti 1.5 eV too high. So a change in the barrier for electrons between insulators was no better than predicting none. "}, "run_times": ["r²SCAN and HSE06 on the channel's crystal in our DFT code (4 atoms): 11 s on 16 vCPUs (Intel Xeon).", "melt, quench and vibrations of the glass with PET-MAD, 6 runs (115 atoms): 1,172 to 1,412 s each on 4 vCPUs (Intel Xeon).", "r²SCAN relaxation of the glass in our DFT code, 6 runs (115 atoms): 197 to 1,191 s each on 16 vCPUs (AMD EPYC, Intel Xeon).", "levels of the glass in our DFT code, once with HSE06 and twice with dielectric-dependent PBE0, 6 runs (115 atoms): 576 to 759 s each on 16 vCPUs (Intel Xeon).", "melt and quench of the insulator on the channel with PET-MAD, 10 runs (295 atoms): 1,053 to 1,930 s each on 16 vCPUs (AMD EPYC, Intel Xeon).", "r²SCAN relaxation of the stack in our DFT code, 10 runs (385 atoms): 405 to 1,532 s each on 16 vCPUs (AMD EPYC, Intel Xeon)."]}